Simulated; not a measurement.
{"formula": "La2In3Bi3", "space_group": "Pmmm", "property": "optical response and colour of a metal", "method": {"name": "r²SCAN+rVV10", "program": "dft", "known_error": "In our tests on 21 metals, its reflectance near 633 nm missed the measured one by 4 percentage points in the median, but by 19 to 28 in copper, TiN and AuAl₂, and in an earlier test by 38 in VN."}, "notes": ["The spectrum is that of independent particles, without local fields or spin–orbit coupling. The free electrons' damping isn't calculated, but taken as 0.1 eV. The transitions between bands are smeared by 0.1 eV, and their lifetimes, which would smooth peaks and dips, are left out.", "A reflectance is a flat surface's at normal incidence, and the colour is that of its mirror reflection in daylight. They and ε are means over polarisations. The film is free-standing and has that mean ε, and the sunlight is AM1.5G. The sphere is far smaller than the wavelength, and a value for a range is a mean over photon energy.", "r²SCAN+rVV10 misplaces the f levels of La, so the transitions from or to them are unreliable.", "The lowest plasmon is taken as the first energy at which ε₁ rises through zero with an ε₂ under 2, or under 5 if that zero is sharp. The strongest peak of energy loss can lie far higher. Over 8 eV ε₁ often grazes zero, so the plasmon can be many eV wide, and another zero could have counted. Its energy hasn't been tested against measurement."], "values": {"unscreened_plasma_energy_of_free_electrons_eV": 5.31, "least_unscreened_plasma_energy_over_polarisations_eV": 3.74, "polarisation_of_plasmon_and_onset": "along b", "lowest_plasmon_eV": 11.32, "interband_onset_eV": null, "reflectance_percent": {"450 nm": 60, "550 nm": 64, "633 nm": 69, "650 nm": 69}, "permittivity_at_633_nm": {"ε1": -13, "ε2": 18}, "interband_ε2": {"0.5 eV": 111, "0.75 eV": 79, "1 eV": 51, "1.25 eV": 36, "1.5 eV": 23, "2 eV": 17, "3 eV": 13, "5 eV": 6.7}, "plasmonic_quality_−ε1/ε2_at_633_nm": 0.72, "colour_CIELAB": {"L*": 84, "a*": 2, "b*": 4, "C*": 4}, "sunlight_absorbed_by_an_opaque_piece_percent": 28, "daylight_through_a_10_nm_film_percent": 25, "width_of_hyperbolic_range_eV": 0.0, "absorption_of_a_small_sphere_in_water_um2_per_um3": {"400 to 700 nm": 16, "700 to 1350 nm": 3.0}, "mean_interband_ε2_from_800_to_2500_nm": 56}, "structure": {"cell": {"a": 4.865, "b": 4.966, "c": 9.564}, "sites": [["La", "2q", 0, 0, 0.2538], ["In", "1e", 0, 0.5, 0], ["In", "2t", 0.5, 0.5, 0.234], ["Bi", "1b", 0.5, 0, 0], ["Bi", "1d", 0.5, 0, 0.5], ["Bi", "1g", 0, 0.5, 0.5]], "relaxed_in": "r²SCAN+rVV10", "starting_structure": "a calculated one from the Alexandria database"}, "ground_state": {"method": "r²SCAN+rVV10", "program": "dft", "energy_above_hull_meV_per_atom": 24, "magnetic_order": "none"}, "notes_on_the_results": {"notes": ["The free electrons' plasma energy is 5.31 eV (5.5 along a, 6.3 along b and 3.7 along c). The plasmon is given for light polarised along b, where the crystal conducts best. With the transitions between bands, the lowest plasmon lies at 11.32 eV, where that polarisation's ε₁ rises through zero and ε₂, with the free electrons' part, is 0.60.", "For light polarised along b, the ε₂ of the transitions between bands is already over 1 at 0.3 eV, the lowest energy that is looked at, so no onset is given. A clear window, in which it stays under 1 just above the plasmon, is looked for only where the plasmon lies under 5 eV.", "At 633 nm, depending on the polarisation, it reflects 70% along a, 72% along b and 64% along c, a contrast of 8 points.", "The absorption of a small sphere of it in water has no strong, clear peak between 0.5 and 5 eV, but rises to 81 μm² per μm³ by 5 eV. The sphere's plasmon needs ε₁ near −3.5 and a small ε₂."]}, "run_times": {"this_property": ["r²SCAN+rVV10 single point with independent-particle optics (8 atoms, 280 k-points, 140-point k-mesh for the optics, 142 bands, k·p interpolation between the k-points): 1.8 min on 4 vCPUs (AMD EPYC)."]}}